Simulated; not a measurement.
{"material": "HfRh₃ on GaSb(110)", "family": "metallic compounds on III–V and II–VI semiconductors", "design": {"semiconductor": "GaSb", "face": "(110)", "contact": "HfRh3"}, "name": "HfRh₃ on GaSb(110)", "semiconductor": "GaSb", "semiconductor_face": "(110)", "contact": "HfRh3", "contact_structure": "relaxed from COD 1537856", "contact_space_group": "Pm-3m", "spin": "none, so any magnetic order is left out", "terminating_element": null, "segregated_element": null, "method": "Periodic cells of alternating semiconductor and contact, each with two interfaces and its own orientation of the contact, which takes the strain. The learned potential PET-MAD chose each cell's endings and arrangement. Our DFT code then relaxed all but the semiconductor's middle in r²SCAN (PAW, 480 eV). A barrier joins r²SCAN's Fermi level to the bulk's HSE06 band edges through the electrostatic potential in that middle, with spin–orbit coupling in the valence edge. It and the interface energy are means of the cell's two interfaces. The interface energy is against the bulk semiconductor and the strained contact, whose strain energy is the learned potential's, at the chemical potentials given, which are in the middle of any range that is left free, and against the pure element for any added atoms. That with no reservoir has each cell at the potentials that favour it least, of those that the two crystals allow. A relaxation has settled once its forces are under 0.12 eV/Å and the next step promises under 0.03 eV, or once they are under 0.35 eV/Å and two steps have gained under 0.03 eV.", "check_against_measurements": {"summary": "This method failed its comparison with measurements on such contacts. Against 47 published barriers of cleanly laid contacts on III–V crystals, nearly all pure metals and two on an antimony-covered face, it was 0.30 eV off (root mean square), and 0.19 eV too low on average. The difference between two contacts on one crystal was 0.22 eV off, which is worse than the 0.17 eV of predicting none, though the difference between two semiconductors under one metal did beat that. These compounds, the ordered alloys and interface energies are unchecked. So these values are this method's, and aren't known to be a real contact's.", "properties": {}}, "notes": ["every interface is clean and at 0 K; the search lets the outer 3 to 4 Å of each crystal mix, which for a reactive metal can take up most or all of the contact, as that may be only 11 Å thick", "the search is short and can miss the lowest arrangement, and the barriers have no image lowering or band bending", "the k-mesh is shifted to leave out the zone's centre, so states at a band's very edge aren't sampled; a negative barrier means that the Fermi level lies in the band, and its size is rough", "VASP supplied the band edges' small steps from the k-mesh to the true extrema, and the spin–orbit shift"], "caution": "Some of these results are doubtful; see the notes after them.", "electron_barrier_eV": 0.38, "hole_barrier_eV": 0.15, "hse06_band_gap_eV": 0.54, "interface_energy_J_per_m2": 0.38, "interface_energy_with_no_reservoir_J_per_m2": 0.61, "values_are": "means over the cells", "cells_without_a_result": 0, "barrier_standard_error_eV": 0.14, "barrier_standard_error_is": "from the 0.14 eV by which such a contact's cells usually scatter", "chemical_potentials_against_the_elements_eV": {"Ga": -0.23, "Sb": -0.23, "Hf": -1.56, "Rh": -0.52}, "cells": [{"contact_face": "(210)", "contact_strains_percent": [4.4, -1.0], "area_angstrom2": 106.4, "formula": "Ga54Hf24Rh67Sb52", "electron_barrier_eV": 0.38, "hole_barrier_eV": 0.15, "interface_energy_J_per_m2": 0.38, "k_mesh": [4, 2, 1], "largest_force_eV_per_angstrom": 0.058, "relaxation_settled": true, "thickest_mixed_layer_angstrom": 1.6, "contact_atoms": 91, "contact_atoms_over_3.6_angstrom_from_the_semiconductors": 52, "structure_from_the_learned_potential": {"lattice_angstrom": [[8.672, 0.0, 0.0], [0.0, 12.264, 0.0], [-2.658, -1.579, 40.951]], "species": ["Rh", "Rh", "Rh", "Rh", "Rh", "Rh", "Hf", "Hf", "Hf", "Rh", "Rh", "Rh", "Rh", "Rh", "Rh", "Rh", "Rh", "Rh", "Hf", "Hf", "Rh", "Hf", "Rh", "Rh", "Ga", "Sb", "Sb", "Ga", "Ga", "Ga", "Ga", "Sb", "Sb", "Sb", "Ga", "Sb", "Ga", "Sb", "Ga", "Sb", "Ga", "Ga", "Ga", "Sb", "Sb", "Sb", "Ga", "Sb", "Ga", "Sb", "Sb", "Sb", "Ga", "Ga", "Ga", "Ga", "Sb", "Sb", "Sb", "Sb", "Sb", "Ga", "Ga", "Ga", "Ga", "Sb", "Sb", "Sb", "Sb", "Ga", "Ga", "Ga", "Ga", "Sb", "Sb", "Sb", "Sb", "Ga", "Ga", "Ga", "Ga", "Sb", "Sb", "Sb", "Sb", "Ga", "Ga", "Ga", "Ga", "Sb", "Sb", "Sb", "Sb", "Ga", "Ga", "Ga", "Ga", "Sb", "Sb", "Sb", "Sb", "Ga", "Ga", "Ga", "Ga", "Sb", "Ga", "Ga", "Sb", "Ga", "Sb", "Ga", "Sb", "Ga", "Ga", "Sb", "Sb", "Ga", "Sb", "Sb", "Ga", "Rh", "Ga", "Sb", "Ga", "Sb", "Ga", "Rh", "Sb", "Sb", "Ga", "Ga", "Rh", "Rh", "Hf", "Hf", "Hf", "Rh", "Rh", "Rh", "Rh", "Rh", "Rh", "Rh", "Rh", "Rh", "Hf", "Hf", "Hf", "Rh", "Rh", "Rh", "Rh", "Rh", "Rh", "Hf", "Hf", "Hf", "Rh", "Rh", "Rh", "Rh", "Rh", "Rh", "Rh", "Rh", "Rh", "Hf", "Hf", "Hf", "Rh", "Rh", "Rh", "Rh", "Rh", "Rh", "Rh", "Rh", "Rh", "Hf", "Hf", "Hf", "Rh", "Rh", "Rh", "Rh", "Rh", "Rh", "Rh", "Rh", "Rh", "Hf", "Hf", "Hf", "Rh", "Rh", "Rh"], "cartesian_positions_angstrom": [[3.488, 1.383, -18.052], [7.808, 3.441, -18.061], [7.803, 11.566, -18.069], [7.804, 7.517, -18.032], [3.485, 9.539, -17.989], [3.471, 5.465, -17.972], [1.737, 11.577, -17.25], [1.738, 3.446, -17.232], [1.75, 7.497, -17.213], [6.1, 1.372, -17.166], [6.075, 5.481, -17.097], [6.097, 9.529, -17.11], [8.669, 1.366, -16.446], [8.64, 5.493, -16.372], [8.648, 9.551, -16.355], [4.413, 11.605, -16.263], [4.36, 3.409, -16.169], [4.366, 7.49, -16.096], [7.058, 3.373, -15.593], [7.123, 11.636, -15.602], [2.581, 1.317, -15.515], [7.124, 7.512, -15.529], [2.551, 9.67, -15.405], [2.526, 5.349, -15.32], [5.003, 1.375, -14.891], [5.047, 9.597, -14.585], [5.005, 5.411, -14.483], [2.423, 7.533, -14.301], [0.522, 1.666, -14.14], [2.945, 11.658, -14.049], [2.806, 3.254, -14.048], [0.356, 4.798, -13.901], [0.409, 9.87, -13.816], [6.272, 1.458, -12.322], [8.528, 12.169, -12.264], [6.731, 7.746, -12.127], [4.068, 12.211, -11.928], [2.144, 1.832, -11.803], [4.626, 6.165, -11.767], [2.355, 7.509, -11.671], [0.104, 6.153, -11.646], [6.58, 9.241, -9.903], [6.457, 2.899, -9.897], [0.032, 10.851, -9.869], [4.374, 10.751, -9.764], [4.379, 4.525, -9.725], [2.19, 9.297, -9.73], [8.552, 4.538, -9.628], [2.098, 3.181, -9.569], [6.499, 7.74, -7.654], [6.521, 1.508, -7.619], [2.153, 7.673, -7.608], [0.012, 12.251, -7.601], [4.362, 6.152, -7.591], [4.372, 12.247, -7.58], [8.621, 6.17, -7.545], [2.191, 1.501, -7.548], [0.0, 10.731, -5.42], [0.0, 4.599, -5.42], [4.336, 10.731, -5.42], [4.336, 4.599, -5.42], [2.168, 3.066, -5.42], [2.168, 9.198, -5.42], [6.504, 3.066, -5.42], [6.504, 9.198, -5.42], [2.168, 1.533, -3.252], [2.168, 7.665, -3.252], [6.504, 1.533, -3.252], [6.504, 7.665, -3.252], [4.336, 6.132, -3.252], [4.336, 0.0, -3.252], [0.0, 6.132, -3.252], [0.0, 0.0, -3.252], [4.336, 4.599, -1.084], [4.336, 10.731, -1.084], [0.0, 4.599, -1.084], [0.0, 10.731, -1.084], [6.504, 9.198, -1.084], [6.504, 3.066, -1.084], [2.168, 9.198, -1.084], [2.168, 3.066, -1.084], [6.504, 7.665, 1.084], [6.504, 1.533, 1.084], [2.168, 7.665, 1.084], [2.168, 1.533, 1.084], [0.0, 0.0, 1.084], [0.0, 6.132, 1.084], [4.336, 0.0, 1.084], [4.336, 6.132, 1.084], [0.0, 10.731, 3.252], [0.0, 4.599, 3.252], [4.336, 10.731, 3.252], [4.336, 4.599, 3.252], [2.168, 3.066, 3.252], [2.168, 9.198, 3.252], [6.504, 3.066, 3.252], [6.504, 9.198, 3.252], [2.168, 1.533, 5.42], [2.168, 7.665, 5.42], [6.504, 1.533, 5.42], [6.504, 7.665, 5.42], [4.336, 6.132, 5.42], [4.336, 0.0, 5.42], [0.0, 6.132, 5.42], [0.0, 0.0, 5.42], [8.651, 4.511, 7.471], [6.428, 3.111, 7.533], [2.163, 9.172, 7.578], [0.028, 10.72, 7.581], [2.213, 3.105, 7.602], [4.306, 10.708, 7.597], [6.513, 9.175, 7.645], [4.339, 4.695, 7.684], [0.095, 0.147, 9.599], [0.109, 5.959, 9.624], [6.462, 1.478, 9.609], [2.241, 7.522, 9.681], [4.438, 11.972, 9.894], [6.717, 7.652, 9.914], [1.946, 1.998, 10.044], [4.494, 6.034, 10.109], [4.12, 1.688, 11.346], [5.76, 10.568, 11.404], [0.413, 4.144, 11.696], [0.902, 8.284, 11.813], [0.285, 11.102, 11.882], [6.867, 1.872, 12.209], [7.234, 8.909, 12.268], [4.559, 4.138, 12.281], [4.665, 7.961, 12.723], [7.364, 6.555, 12.837], [4.458, 12.166, 12.964], [6.973, 4.101, 13.286], [6.934, 11.916, 13.308], [2.423, 1.889, 13.487], [2.41, 5.922, 13.559], [2.459, 10.006, 13.674], [5.185, 1.958, 14.134], [5.123, 10.058, 14.16], [0.677, 7.873, 14.214], [5.172, 5.917, 14.266], [0.847, 12.102, 14.264], [0.855, 3.885, 14.293], [3.44, 3.892, 15.048], [3.365, 7.943, 15.131], [3.371, 12.098, 15.147], [7.75, 1.842, 15.122], [7.753, 10.018, 15.153], [7.782, 5.83, 15.394], [6.025, 7.977, 15.942], [6.034, 12.074, 15.954], [1.711, 5.915, 16.022], [6.029, 3.855, 15.994], [1.655, 10.003, 16.033], [1.683, 1.852, 16.017], [4.307, 10.018, 16.846], [4.308, 1.848, 16.849], [4.311, 5.919, 16.876], [8.607, 7.973, 16.888], [8.617, 12.07, 16.848], [8.636, 3.844, 16.903], [6.9, 10.029, 17.692], [6.904, 1.83, 17.709], [6.876, 5.917, 17.796], [2.549, 7.966, 17.749], [2.552, 12.065, 17.745], [2.574, 3.878, 17.72], [0.813, 10.02, 18.621], [0.831, 1.831, 18.614], [0.826, 5.923, 18.629], [5.162, 7.978, 18.566], [5.154, 12.062, 18.572], [5.155, 3.87, 18.606], [3.42, 10.015, 19.447], [3.425, 1.837, 19.463], [3.42, 5.922, 19.472], [7.761, 7.975, 19.465], [7.769, 12.062, 19.438], [7.763, 3.871, 19.47], [6.027, 10.016, 20.282], [6.025, 1.836, 20.291], [6.011, 5.929, 20.332], [1.69, 7.962, 20.34], [1.698, 12.063, 20.329], [1.694, 3.884, 20.336], [8.627, 10.009, 21.189], [8.624, 1.846, 21.198], [8.625, 5.923, 21.206], [4.29, 7.964, 21.17], [4.294, 12.059, 21.174], [4.281, 3.887, 21.207], [2.541, 10.0, 22.037], [2.532, 1.856, 22.072], [2.525, 5.926, 22.097], [6.904, 7.961, 22.038], [6.914, 12.059, 22.003], [6.901, 3.888, 22.038]]}, "structure_relaxed_in_r2scan": {"lattice_angstrom": [[8.672, 0.0, 0.0], [0.0, 12.264, 0.0], [-2.658, -1.58, 40.959]], "species": ["Rh", "Rh", "Rh", "Rh", "Rh", "Rh", "Hf", "Hf", "Hf", "Rh", "Rh", "Rh", "Rh", "Rh", "Rh", "Rh", "Rh", "Rh", "Hf", "Hf", "Rh", "Hf", "Rh", "Rh", "Ga", "Sb", "Sb", "Ga", "Ga", "Ga", "Ga", "Sb", "Sb", "Sb", "Ga", "Sb", "Ga", "Sb", "Ga", "Sb", "Ga", "Ga", "Ga", "Sb", "Sb", "Sb", "Ga", "Sb", "Ga", "Sb", "Sb", "Sb", "Ga", "Ga", "Ga", "Ga", "Sb", "Sb", "Sb", "Sb", "Sb", "Ga", "Ga", "Ga", "Ga", "Sb", "Sb", "Sb", "Sb", "Ga", "Ga", "Ga", "Ga", "Sb", "Sb", "Sb", "Sb", "Ga", "Ga", "Ga", "Ga", "Sb", "Sb", "Sb", "Sb", "Ga", "Ga", "Ga", "Ga", "Sb", "Sb", "Sb", "Sb", "Ga", "Ga", "Ga", "Ga", "Sb", "Sb", "Sb", "Sb", "Ga", "Ga", "Ga", "Ga", "Sb", "Ga", "Ga", "Sb", "Ga", "Sb", "Ga", "Sb", "Ga", "Ga", "Sb", "Sb", "Ga", "Sb", "Sb", "Ga", "Rh", "Ga", "Sb", "Ga", "Sb", "Ga", "Rh", "Sb", "Sb", "Ga", "Ga", "Rh", "Rh", "Hf", "Hf", "Hf", "Rh", "Rh", "Rh", "Rh", "Rh", "Rh", "Rh", "Rh", "Rh", "Hf", "Hf", "Hf", "Rh", "Rh", "Rh", "Rh", "Rh", "Rh", "Hf", "Hf", "Hf", "Rh", "Rh", "Rh", "Rh", "Rh", "Rh", "Rh", "Rh", "Rh", "Hf", "Hf", "Hf", "Rh", "Rh", "Rh", "Rh", "Rh", "Rh", "Rh", "Rh", "Rh", "Hf", "Hf", "Hf", "Rh", "Rh", "Rh", "Rh", "Rh", "Rh", "Rh", "Rh", "Rh", "Hf", "Hf", "Hf", "Rh", "Rh", "Rh"], "cartesian_positions_angstrom": [[3.485, 1.385, -18.05], [7.809, 3.443, -18.048], [7.798, 11.578, -18.071], [7.792, 7.521, -18.032], [3.484, 9.546, -17.991], [3.472, 5.466, -17.972], [1.735, 11.59, -17.245], [1.742, 3.43, -17.252], [1.748, 7.5, -17.227], [6.095, 1.381, -17.198], [6.062, 5.486, -17.096], [6.077, 9.532, -17.127], [8.643, 1.368, -16.44], [8.625, 5.508, -16.345], [8.635, 9.551, -16.335], [4.396, 11.6, -16.291], [4.368, 3.439, -16.219], [4.34, 7.491, -16.137], [7.055, 3.367, -15.581], [7.106, 11.649, -15.608], [2.567, 1.336, -15.52], [7.107, 7.528, -15.527], [2.545, 9.648, -15.448], [2.515, 5.364, -15.36], [4.979, 1.385, -14.952], [5.041, 9.602, -14.615], [5.004, 5.425, -14.519], [2.43, 7.542, -14.295], [0.525, 1.759, -14.174], [2.944, 11.641, -14.081], [2.832, 3.264, -14.069], [0.371, 4.791, -13.892], [0.432, 9.937, -13.814], [6.283, 1.493, -12.31], [8.553, 12.189, -12.199], [6.78, 7.739, -12.108], [4.07, 12.207, -11.951], [2.142, 1.838, -11.782], [4.692, 6.15, -11.753], [2.362, 7.454, -11.672], [0.108, 6.118, -11.614], [6.584, 9.234, -9.9], [6.456, 2.862, -9.881], [0.044, 10.828, -9.848], [4.374, 10.739, -9.774], [4.392, 4.506, -9.716], [2.2, 9.262, -9.742], [8.536, 4.522, -9.596], [2.093, 3.184, -9.548], [6.494, 7.748, -7.649], [6.52, 1.492, -7.602], [2.15, 7.661, -7.604], [0.017, 12.252, -7.599], [4.364, 6.153, -7.598], [4.371, 12.234, -7.589], [8.607, 6.172, -7.538], [2.197, 1.495, -7.539], [0.0, 10.731, -5.42], [0.0, 4.599, -5.42], [4.336, 10.731, -5.42], [4.336, 4.599, -5.42], [2.168, 3.066, -5.42], [2.168, 9.198, -5.42], [6.504, 3.066, -5.42], [6.504, 9.198, -5.42], [2.168, 1.533, -3.252], [2.168, 7.665, -3.252], [6.504, 1.533, -3.252], [6.504, 7.665, -3.252], [4.336, 6.132, -3.252], [4.336, 0.0, -3.252], [0.0, 6.132, -3.252], [0.0, 0.0, -3.252], [4.336, 4.599, -1.084], [4.336, 10.731, -1.084], [0.0, 4.599, -1.084], [0.0, 10.731, -1.084], [6.504, 9.198, -1.084], [6.504, 3.066, -1.084], [2.168, 9.198, -1.084], [2.168, 3.066, -1.084], [6.504, 7.665, 1.084], [6.504, 1.533, 1.084], [2.168, 7.665, 1.084], [2.168, 1.533, 1.084], [0.0, 0.0, 1.084], [0.0, 6.132, 1.084], [4.336, 0.0, 1.084], [4.336, 6.132, 1.084], [0.0, 10.731, 3.252], [0.0, 4.599, 3.252], [4.336, 10.731, 3.252], [4.336, 4.599, 3.252], [2.168, 3.066, 3.252], [2.168, 9.198, 3.252], [6.504, 3.066, 3.252], [6.504, 9.198, 3.252], [2.168, 1.533, 5.42], [2.168, 7.665, 5.42], [6.504, 1.533, 5.42], [6.504, 7.665, 5.42], [4.336, 6.132, 5.42], [4.336, 0.0, 5.42], [0.0, 6.132, 5.42], [0.0, 0.0, 5.42], [8.656, 4.487, 7.454], [6.43, 3.096, 7.542], [2.155, 9.169, 7.571], [0.014, 10.713, 7.575], [2.219, 3.088, 7.604], [4.291, 10.717, 7.601], [6.496, 9.168, 7.647], [4.338, 4.688, 7.682], [0.084, 0.117, 9.61], [0.086, 5.938, 9.596], [6.46, 1.461, 9.602], [2.193, 7.515, 9.664], [4.424, 11.979, 9.909], [6.719, 7.639, 9.919], [1.93, 1.976, 10.042], [4.467, 6.066, 10.069], [4.1, 1.711, 11.361], [5.817, 10.628, 11.405], [0.408, 4.128, 11.695], [0.926, 8.34, 11.822], [0.282, 11.083, 11.897], [6.833, 1.882, 12.199], [7.216, 8.896, 12.245], [4.552, 4.137, 12.366], [4.668, 7.981, 12.761], [7.369, 6.569, 12.875], [4.484, 12.164, 12.986], [6.992, 4.108, 13.295], [6.948, 11.939, 13.337], [2.415, 1.875, 13.478], [2.432, 5.971, 13.561], [2.486, 10.018, 13.677], [5.187, 1.972, 14.133], [5.141, 10.055, 14.204], [0.688, 7.887, 14.204], [5.191, 5.944, 14.298], [0.862, 12.12, 14.241], [0.872, 3.899, 14.269], [3.452, 3.902, 15.04], [3.394, 7.955, 15.151], [3.381, 12.106, 15.158], [7.762, 1.857, 15.13], [7.761, 10.008, 15.171], [7.792, 5.843, 15.431], [6.032, 7.984, 15.954], [6.032, 12.091, 15.928], [1.715, 5.931, 16.013], [6.036, 3.86, 15.98], [1.647, 10.007, 16.028], [1.7, 1.853, 16.015], [4.298, 10.024, 16.86], [4.312, 1.86, 16.86], [4.303, 5.917, 16.897], [8.614, 7.984, 16.899], [8.626, 12.066, 16.846], [8.651, 3.841, 16.896], [6.894, 10.034, 17.71], [6.902, 1.839, 17.722], [6.866, 5.932, 17.812], [2.539, 7.97, 17.753], [2.555, 12.072, 17.756], [2.584, 3.884, 17.722], [0.812, 10.03, 18.619], [0.826, 1.834, 18.606], [0.82, 5.917, 18.62], [5.161, 7.984, 18.575], [5.165, 12.076, 18.563], [5.162, 3.872, 18.611], [3.428, 10.027, 19.451], [3.427, 1.841, 19.461], [3.42, 5.926, 19.473], [7.765, 7.986, 19.476], [7.756, 12.069, 19.431], [7.753, 3.875, 19.472], [6.038, 10.016, 20.294], [6.031, 1.841, 20.312], [6.017, 5.932, 20.349], [1.691, 7.966, 20.341], [1.682, 12.066, 20.336], [1.687, 3.886, 20.334], [8.633, 10.014, 21.178], [8.63, 1.852, 21.179], [8.623, 5.928, 21.187], [4.292, 7.968, 21.172], [4.292, 12.064, 21.158], [4.28, 3.89, 21.206], [2.55, 10.003, 22.03], [2.548, 1.86, 22.059], [2.528, 5.924, 22.085], [6.897, 7.972, 22.048], [6.908, 12.059, 22.001], [6.897, 3.888, 22.052]]}}], "notes_on_the_results": {"notes": ["in its cell the two crystals have mixed, so the interface isn't abrupt: the barrier there is that of the mixed layer found, and not of the contact's own crystal and face, and the interface energy includes the heat of that reaction, as far as this thin cell and short search let it go", "the search could add or remove atoms at the chemical potentials given, as if from a reservoir, and the interface energy includes what that gained; had the two crystals been their only source, with pure elements left over, the same cells would give 0.61 J/m², or less if those elements reacted in turn", "the calculated gap is 0.2 to 0.4 eV narrower than the measured one"]}, "run_times": ["structure search with the learned potential PET-MAD, 2 runs (145 to 197 atoms): 1,127 to 1,313 s each on 16 vCPUs (AMD EPYC, Intel Xeon).", "r²SCAN relaxation in our DFT code (197 atoms): 190 s on 60 vCPUs (AMD EPYC).", "r²SCAN single point in our DFT code (197 atoms): 400 s on 60 vCPUs (AMD EPYC)."]}